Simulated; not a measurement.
{"material": "amorphous Hf₆₃Zr₂₂Ti₁₅ oxide", "family": "amorphous high-κ oxides", "design": {"base": "Hf", "second": "Zr", "second_percent": 22, "third": "Ti", "third_percent": 15, "fourth": null, "fourth_percent": 0, "nitrogen": 0}, "nominal_atomic_percent": {"Hf": 21.0, "O": 66.67, "Ti": 5.0, "Zr": 7.33}, "method": "One cell of this glass, which learned potentials quenched from the melt and DFT then relaxed. One cell's values scatter about the glass's. Springs kept the hot anions from pairing. So fast a quench leaves more disorder than a real glass has, and the composition may really crystallise or unmix. VASP then calculated the cells in r²SCAN+rVV10 at one k-point, without spin. A cell counts as relaxed if no force is over 0.15 eV/Å. A learned potential proposes how the ions follow a strain or a field, and directions in which it slides are pinned. That can leave one cell's modulus a fifth too high. The moduli are Voigt's averages, an upper bound. Neighbours are counted within 1.32 times the cation's usual distance to its three nearest anions, and their means are over the cations. The mean bond length averages each kind of bond's median. The formation energy is from the elements' crystals and molecules, whose runs had their own cutoff and k-meshes, with no correction. The electrons' responses are plain r²SCAN's. The spectrum is of independent electrons on a finer mesh, with the empty bands raised by HSE06's shift. Tauc's line is fitted where α is 30,000 to 200,000 per cm, and no gap is given where it ends well below the cells' lowest transitions. The index is at 633 nm, from ε∞ in a finite field, with that spectrum's dispersion.", "check_against_measurements": {"summary": "Against measurements on dense films and bulk glasses of oxides and oxynitrides, this method's mean error, and its root-mean-square error in a change, were: density 1% low and 5% (45 cases); Young's modulus 18% low and 21% (29 cases); index 1% high and 3% (34 cases); dielectric constant κ 3% low and 37% (76 cases); Tauc gap 13% low and 23% (31 cases, and 1 with no value). Over amorphous materials of all sorts, they were 1% high and 2% for 50 bond lengths, and 1% high and 13% for 53 coordination numbers. No formation energy or thermal conductivity was compared.", "properties": {"density": {"bar": "met", "least_change_taken_as_resolved": "12%"}, "Young's modulus": {"bar": "missed, with an error in a change of 21% (23% among films), against a bar of 11% and 64% for predicting no change", "least_change_taken_as_resolved": "26%"}, "refractive index": {"bar": "missed, with an error in a change of 4.1% among films, against a bar of 3.5% and 19% for predicting no change", "least_change_taken_as_resolved": "7%"}, "dielectric constant κ": {"bar": "missed, with an error in a change of 37% (45% among films), against a bar of 15% and 90% for predicting no change", "least_change_taken_as_resolved": "57%"}, "Tauc gap": {"bar": "missed, with an error in a change of 23%, against a bar of 9% and 39% for predicting no change", "least_change_taken_as_resolved": "26%"}, "mean bond length": {"bar": "missed, with an error in a change of 2.7% among films, against a bar of 2% and 22% for predicting no change", "least_change_taken_as_resolved": "4%"}, "mean coordination number": {"bar": "missed, with an error in a change of 13% (15% among films), against a bar of 10% and 69% for predicting no change", "least_change_taken_as_resolved": "17%"}}}, "atoms_in_the_cell": {"Hf": 21, "O": 66, "Ti": 5, "Zr": 7}, "density_g_per_cm3": 8.136, "youngs_modulus_gpa": 159.977, "mean_coordination": 6.455, "mean_bond_length_angstrom": 2.095, "formation_energy_ev_per_atom": -3.673, "static_dielectric_constant": 22.739, "refractive_index": 2.198, "tauc_gap_ev": 4.628, "bulk_modulus_gpa": 157.414, "shear_modulus_gpa": 60.114, "electronic_dielectric_constant": 4.669, "hse06_gap_between_levels_at_gamma_ev": 4.546, "failures": [], "structure_from_the_learned_potential": {"cubic_cell_side_angstrom": 10.531, "positions_angstrom": {"Hf": [[2.554, 6.626, 3.044], [4.815, 6.059, 0.447], [7.646, 9.752, 4.602], [8.318, 5.763, 9.692], [7.741, 7.689, 1.886], [8.08, 2.628, 4.496], [4.45, 5.417, 6.344], [0.549, 10.447, 9.536], [10.262, 3.068, 9.879], [4.47, 2.146, 4.107], [9.63, 4.804, 2.238], [8.078, 5.876, 6.515], [6.939, 3.004, 1.111], [10.115, 7.387, 4.129], [2.512, 8.583, 7.744], [4.016, 0.715, 10.112], [6.331, 3.083, 8.59], [7.393, 0.14, 10.108], [2.678, 3.628, 1.495], [5.028, 0.485, 7.015], [5.648, 7.955, 8.51]], "O": [[0.511, 8.683, 5.395], [5.404, 3.17, 2.468], [0.717, 3.887, 1.165], [8.163, 9.37, 0.845], [1.243, 8.301, 2.909], [5.961, 1.793, 10.253], [4.648, 4.101, 4.816], [8.532, 6.322, 3.341], [6.754, 1.571, 7.287], [9.047, 2.547, 6.191], [2.475, 2.899, 3.481], [3.381, 1.981, 0.89], [7.275, 4.543, 5.207], [9.061, 6.5, 0.914], [5.936, 9.499, 5.834], [4.369, 1.903, 8.414], [3.465, 4.667, 10.431], [7.741, 3.899, 2.812], [4.199, 9.621, 8.456], [9.018, 8.882, 3.169], [8.79, 7.13, 8.175], [1.698, 6.555, 0.756], [7.997, 1.333, 1.333], [3.819, 7.634, 1.566], [8.428, 7.946, 5.531], [1.426, 1.085, 5.658], [2.539, 6.015, 5.045], [1.462, 6.766, 7.67], [5.522, 10.047, 0.545], [2.927, 9.948, 0.929], [1.732, 8.626, 9.6], [6.328, 6.694, 7.104], [1.131, 3.542, 5.946], [0.754, 0.673, 3.256], [0.201, 9.415, 0.817], [6.323, 8.926, 3.185], [10.095, 5.976, 5.804], [10.334, 5.148, 9.334], [2.27, 0.795, 8.946], [5.289, 6.617, 4.691], [4.028, 7.444, 6.828], [5.269, 4.306, 7.622], [3.454, 8.377, 3.91], [9.152, 10.146, 8.848], [10.489, 1.339, 0.404], [0.631, 5.824, 3.208], [6.617, 7.127, 10.112], [0.06, 1.77, 8.19], [8.663, 0.773, 3.812], [6.338, 4.499, 10.306], [6.625, 9.698, 8.53], [3.77, 0.329, 3.483], [3.865, 1.805, 6.019], [4.014, 6.995, 9.35], [3.806, 5.196, 2.365], [1.638, 3.434, 9.195], [7.924, 4.553, 8.058], [8.287, 2.104, 9.226], [6.336, 1.473, 4.562], [8.639, 10.383, 6.337], [0.775, 9.616, 7.605], [8.737, 3.982, 0.488], [9.97, 3.205, 3.647], [3.295, 9.675, 6.065], [2.756, 4.683, 7.384], [6.215, 6.296, 1.985]], "Ti": [[0.964, 2.354, 4.375], [1.326, 5.392, 6.224], [1.776, 8.447, 0.894], [4.668, 8.273, 5.288], [8.829, 1.36, 7.503]], "Zr": [[2.216, 2.379, 7.495], [1.84, 5.55, 9.39], [9.628, 0.207, 2.011], [1.893, 9.931, 4.455], [4.538, 9.452, 2.194], [9.554, 8.769, 7.164], [6.005, 5.01, 3.556]]}}, "structure_relaxed_by_dft": {"cubic_cell_side_angstrom": 10.506, "positions_angstrom": {"Hf": [[2.561, 6.587, 3.032], [4.825, 6.054, 0.401], [7.627, 9.752, 4.608], [8.294, 5.759, 9.676], [7.738, 7.676, 1.939], [8.036, 2.64, 4.51], [4.423, 5.411, 6.33], [0.558, 10.432, 9.527], [10.236, 3.067, 9.855], [4.443, 2.137, 4.101], [9.608, 4.784, 2.239], [8.046, 5.868, 6.489], [6.921, 2.978, 1.112], [10.112, 7.368, 4.136], [2.484, 8.58, 7.694], [4.036, 0.684, 10.068], [6.3, 3.095, 8.575], [7.386, 0.119, 10.097], [2.68, 3.601, 1.47], [5.063, 0.509, 6.974], [5.617, 7.959, 8.438]], "O": [[0.547, 8.632, 5.421], [5.385, 3.119, 2.479], [0.717, 3.88, 1.161], [8.158, 9.326, 0.862], [1.234, 8.27, 2.913], [5.958, 1.767, 10.229], [4.628, 4.076, 4.824], [8.517, 6.305, 3.365], [6.761, 1.628, 7.239], [9.06, 2.551, 6.17], [2.472, 2.884, 3.464], [3.395, 1.957, 0.874], [7.229, 4.529, 5.198], [9.025, 6.474, 0.93], [5.936, 9.45, 5.848], [4.392, 1.898, 8.388], [3.472, 4.658, 10.396], [7.705, 3.888, 2.807], [4.186, 9.603, 8.412], [9.013, 8.877, 3.196], [8.743, 7.12, 8.159], [1.691, 6.518, 0.772], [7.986, 1.312, 1.314], [3.794, 7.603, 1.539], [8.419, 7.932, 5.53], [1.41, 1.067, 5.638], [2.53, 5.993, 5.036], [1.455, 6.76, 7.641], [5.528, 9.98, 0.53], [2.931, 9.917, 0.919], [1.735, 8.608, 9.569], [6.289, 6.693, 7.017], [1.131, 3.525, 5.923], [0.75, 0.672, 3.247], [0.214, 9.394, 0.815], [6.314, 8.903, 3.195], [10.062, 5.946, 5.796], [10.306, 5.145, 9.309], [2.286, 0.789, 8.915], [5.229, 6.596, 4.644], [4.004, 7.435, 6.802], [5.229, 4.368, 7.681], [3.443, 8.349, 3.878], [9.124, 10.132, 8.854], [10.472, 1.349, 0.414], [0.638, 5.798, 3.206], [6.58, 7.093, 10.017], [0.074, 1.761, 8.181], [8.62, 0.798, 3.795], [6.326, 4.483, 10.307], [6.596, 9.72, 8.48], [3.764, 0.315, 3.478], [3.843, 1.805, 6.012], [3.995, 6.998, 9.309], [3.818, 5.162, 2.354], [1.644, 3.429, 9.187], [7.89, 4.553, 8.039], [8.269, 2.119, 9.202], [6.297, 1.42, 4.61], [8.627, 10.376, 6.325], [0.757, 9.623, 7.601], [8.718, 3.962, 0.496], [9.927, 3.197, 3.648], [3.298, 9.66, 6.026], [2.736, 4.669, 7.361], [6.193, 6.315, 1.973]], "Ti": [[0.955, 2.343, 4.362], [1.312, 5.371, 6.21], [1.779, 8.403, 0.877], [4.652, 8.262, 5.264], [8.814, 1.378, 7.489]], "Zr": [[2.214, 2.359, 7.476], [1.841, 5.539, 9.363], [9.609, 0.204, 2.01], [1.886, 9.897, 4.432], [4.523, 9.412, 2.185], [9.523, 8.753, 7.167], [5.949, 4.998, 3.523]]}}, "run_times": ["melt and quench on the learned potential PET-MAD-S 1.6 (with VASP's single points, to correct its pressure), 6 runs (99 to 102 atoms): 5,166 to 8,973 s each on 4 vCPUs (AMD EPYC, Intel Xeon).", "r²SCAN+rVV10 relaxation in VASP, 6 runs (99 to 102 atoms): 295 to 9,834 s each on 16 vCPUs (AMD EPYC, Intel Xeon).", "r²SCAN response to a field in VASP, 4 runs (99 to 102 atoms): 966 to 1,153 s each on 16 vCPUs (Intel Xeon).", "r²SCAN+rVV10 force constants in VASP, 4 runs (99 to 102 atoms): 782 to 1,174 s each on 16 vCPUs (AMD EPYC, Intel Xeon).", "r²SCAN+rVV10 elastic constants in VASP, 6 runs (99 to 102 atoms): 1,197 to 2,695 s each on 16 vCPUs (AMD EPYC, Intel Xeon).", "HSE06 levels in VASP, 4 runs (99 to 102 atoms): 181 to 387 s each on 16 vCPUs (AMD EPYC, Intel Xeon).", "r²SCAN optical spectrum in VASP, 4 runs (99 to 102 atoms): 573 to 1,165 s each on 16 vCPUs (AMD EPYC, Intel Xeon)."]}